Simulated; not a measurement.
{"formula": "BaY2F8", "space_group": "I-42m", "property": "effective masses", "method": {"name": "r²SCAN without spin–orbit coupling or phonons, as the bare bands' conductivity masses, averaged over each edge's carriers at 300 K", "program": "The DFT code and BoltzTraP2 26.3.1", "known_error": "We have no test on bands as narrow as its holes', whose masses depend strongly on the functional, and whose real carriers often hop as small polarons, while in our tests the electrons' masses of 12 semiconductors were 8% off HSE06's."}, "notes": ["A carrier's mass is the harmonic mean over directions.", "The distance to the next band is the least at one k-point, among the states within 0.1 eV of the edge.", "A density-of-states mass gives the effective density of states at 300 K, and can lie under the conductivity mass where a band isn't parabolic.", "Values are capped at 50 mₑ. A heavier mass is only rough, and the interpolation's noise can make it far too light.", "Coordinates of k are in the reciprocal axes of the conventional cell.", "The remaining notes are on the crystal's structure and ground state.", "The gap of a halide in r²SCAN is typically 25 to 35% too narrow, by our tests."], "values": {"electron_mass_mₑ": 0.57, "electron_masses_by_direction_mₑ": {"in the ab plane": 0.56, "along c": 0.58}, "electron_density_of_states_mass_mₑ": 0.56, "effective_density_of_conduction_states_at_300_K_per_cm3": 1.1e+19, "conduction_bottom_at": "Γ", "distance_to_the_next_conduction_band_eV": 1.06, "hole_mass_mₑ": "over 50", "hole_masses_by_direction_mₑ": {"in the ab plane": 45, "along c": "over 50"}, "hole_density_of_states_mass_mₑ": 36, "effective_density_of_valence_states_at_300_K_per_cm3": 5.5e+21, "valence_top_at": "near k = (0.5, 0, 0)", "distance_to_the_next_valence_band_eV": 0.0}, "structure": {"cell": {"a": 5.367, "c": 13.455}, "sites": [["Ba", "2a", 0, 0, 0], ["Y", "4e", 0, 0, 0.311], ["F", "8i", 0.2059, 0.2059, 0.1912], ["F", "8i", 0.2063, 0.2063, 0.4143]], "relaxed_in": "r²SCAN", "starting_structure": "a calculated one from the Materials Project"}, "ground_state": {"method": "r²SCAN", "program": "dft", "energy_above_hull_meV_per_atom": 138, "magnetic_order": "none"}, "notes_on_the_results": {"notes": ["Holes, whose edge lies at a point near k = (0.5, 0, 0): 44.7 mₑ in the ab plane and 180 along c, with a harmonic mean of 60. Their density-of-states mass, with all bands and valleys, is 36.4 mₑ. At the edge's own wavevector, the next band lies 0.06 eV lower. Among the states within 0.1 eV of the edge, that vertical distance falls to zero.", "The remaining notes are on the crystal's structure and ground state.", "The crystal's relaxation began in space group I-4 with 11 atoms in the primitive cell, and ended within 0.03 Å of the higher symmetry of space group I-42m.", "The crystal lies 138 meV per atom above another structure of this formula, one from the Materials Project in space group C2/m."]}, "run_times": {"this_property": ["r²SCAN single point with band energies, 3 runs (11 atoms, 75 k-points): from 9 s (bands at 1 k-point) to 37 s (bands at 75 k-points) on 4 vCPUs (Intel Xeon), summing to 68 s.", "r²SCAN single point with band energies, 3 runs (11 atoms, 75 k-points): from 13 s (bands at 107 k-points) to 19 s (bands at 320 k-points) on 16 vCPUs (Intel Xeon), summing to 48 s.", "BoltzTraP2, band interpolation and Boltzmann transport (11 atoms, 10 bands, 186 irreducible k-points): 8 s on 4 vCPUs (AMD EPYC).", "Together these used 18 vCPU-minutes."]}}